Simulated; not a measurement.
{"formula": "Li2EuGeS4", "space_group": "I-42m", "property": "relaxed structure and ground state", "method": {"name": "AM05", "program": "VASP 6.6.1", "in_general": "The crystal is relaxed with density functional theory in VASP, a plane-wave PAW code, using AM05, a GGA functional, with spin. DFT starts from a learned potential's guess (PET-MAD or PET-OMat) where that lies near the starting structure, and from the starting structure too where the guess goes far. A few collinear magnetic orders are tried wherever a moment survives, and the relaxation keeps the starting symmetry unless such an order lowers it. All this is at 0 K, for perfectly ordered crystals, without zero-point energy, spin–orbit coupling, a Hubbard U or long-range dispersion forces. VASP gives the energies, forces and stresses, and our own optimiser moves the atoms and the cell, with the stress corrected for the finite cutoff.", "caveats": ["The ground state's runs didn't search the filling of the open d or f shell, so a state of lower energy, perhaps with a gap, may have been missed."]}, "notes": ["Eu's 4f electrons are in the valence. Functionals often place such levels poorly, and we haven't tested AM05 on them."], "caution": "Some of these results are doubtful; see the notes after them.", "values": {"volume_Å3_per_atom": 19.96, "density_g_per_cm3": 3.81, "band_gap_eV": 0.0, "magnetic_order": "ferromagnetic", "net_spin_moment_μB_per_formula_unit": 6.99, "largest_atomic_spin_moment_μB": 6.78}, "structure": {"cell": {"a": 6.515, "c": 7.523}, "sites": [["Li", "4d", 0, 0.5, 0.25], ["Eu", "2a", 0, 0, 0], ["Ge", "2b", 0, 0, 0.5], ["S", "8i", 0.1987, 0.1987, 0.3322]], "relaxed_in": "AM05", "starting_structure": "a measured one from the Crystallography Open Database", "before_relaxation": {"space_group": "I-42m", "cell": {"a": 6.545, "c": 7.696}, "sites": [["Li", "4d", 0, 0.5, 0.25], ["Eu", "2a", 0, 0, 0], ["Ge", "2b", 0, 0, 0.5], ["S", "8i", 0.1964, 0.1964, 0.3364]]}}, "measured": ["Measured at an unlisted temperature: a = 6.545 Å and c = 7.696 Å (Aitken et al., Chemistry of Materials, 2001; COD 4000111). The relaxed volume is 3.1% smaller. In the measured cell, the relaxed fractional coordinates put every atom within 0.04 Å of its measured place."], "notes_on_the_results": {"notes": ["Relaxed Li₂EuGeS₄: space group I-42m, 8 atoms in the primitive cell, 19.96 Å³ per atom, 3.81 g/cm³", "Neighbours: Li has 4 S at 2.43 Å [LiS₄, with angles of 94 and 151°]. Eu has 8 S (4 at 3.05 and 4 at 3.10 Å) [EuS₈ triangular dodecahedron]. Ge has 4 S at 2.22 Å [GeS₄ tetrahedron]. S has 1 Ge at 2.22 Å, 2 Li at 2.43 Å and 2 Eu at 3.05 and 3.10 Å. The shortest Li–Eu distance is 3.76 Å, Li–Ge 3.76 Å, Li–Li 3.76 Å and Eu–Ge 3.76 Å.", "Elemental S couldn't be calculated in AM05, so there is no formation energy.", "Magnetism: undecided, since the lowest states are too close to rank with confidence. One has opposed spins and no net moment, and the results here are for another, which is ferromagnetic, with a net moment of 6.99 μB per formula unit (μ₀M = 0.511 T). The pairs that S bridges at over 140° are Eu–S–Eu at 5.95 Å (151°). The moments within atomic spheres, whose radii are about 0.4 of each atom's shortest bond and so grow with it, are Eu 6.78 μB.", "No state is clearly lower than this one, of those found from four collinear starts. On the structure relaxed from parallel spins, rougher runs with fewer k-points give the states these energies in meV per Eu, by the share of Eu–Eu pairs that are opposed: half at 5.95 Å and half at 6.51 Å, −0.4; parallel, 0; half at 5.95 Å and all at 6.51 Å, +0.1; all at 5.95 Å and none at 6.51 Å, +0.6. With the full k-points, and relaxed only where that promised a gain, the best other state lies 0.6 meV per Eu lower. That is within these runs' error, and here parallel spins are shown.", "Band gap (AM05): none, or under 0.05 eV, as the valence and conduction bands touch or nearly do. The density of states at the Fermi level, averaged over about 0.1 eV, is 0.09 per eV per atom. Its spin polarisation is 78%, in favour of the majority spin. It isn't a half-metal: the majority spin has a gap of 0.10 eV, but the Fermi level lies 0.06 eV above it."]}, "run_times": {"this_calculation": ["The learned potential PET-OMat, first guess at the structure, which DFT may not use (8 atoms): 9 s on 4 vCPUs (Intel Xeon).", "VASP, AM05 single point, 6 runs (8 atoms, spin-polarised): from 56 s (192 k-points, light settings) to 2.0 min (360 k-points) on 16 vCPUs (AMD EPYC), summing to 7.6 min.", "VASP, AM05 single point, 4 runs (16 atoms, spin-polarised): from 59 s (96 k-points, light settings) to 3.4 min (180 k-points) on 32 vCPUs, summing to 7.7 min.", "The learned potential PET-OMat, finite-difference Hessian to precondition DFT's relaxation (8 atoms): 9 s on 4 vCPUs (Intel Xeon).", "VASP, AM05 relaxation (8 atoms, 75 k-points, spin-polarised, 3 steps): 1.7 min on 16 vCPUs (AMD EPYC).", "VASP, AM05 single point with band energies (8 atoms, 360 k-points, bands at 358 k-points, spin-polarised): 7.3 min on 16 vCPUs (AMD EPYC).", "Together these used 8.6 vCPU-hours."]}}